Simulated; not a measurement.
{"formula": "C34H26F2N10O4Pd", "space_group": "P-1", "property": "band gap", "method": {"name": "HSE06, without phonons or spin–orbit coupling, but for the values that name the coupling", "program": "dft", "known_error": ""}, "caution": "The crystal's structure or ground state is in some doubt; see the notes after the results.", "values": {"band_gap_eV": 2.12, "gap_type": "direct", "valence_top_at": "Γ", "conduction_bottom_at": "Γ", "least_direct_gap_eV": 2.12, "band_gap_with_spin_orbit_eV": 2.12}, "structure": {"cell": {"a": 8.669, "b": 9.611, "c": 10.413, "alpha": 108.02, "beta": 92.27, "gamma": 109.44}, "sites": [["Pd", "1a", 0, 0, 0], ["C", "2i", 0.0894, 0.062, 0.2956], ["C", "2i", 0.1153, 0.5662, 0.6784], ["C", "2i", 0.1581, 0.8607, 0.1533], ["C", "2i", 0.1384, 0.4495, 0.5734], ["C", "2i", 0.1612, 0.0499, 0.4108], ["C", "2i", 0.2322, 0.8423, 0.264], ["C", "2i", 0.2214, 0.7237, 0.7207], ["C", "2i", 0.2348, 0.9389, 0.3952], ["C", "2i", 0.2735, 0.4891, 0.5068], ["C", "2i", 0.2894, 0.3227, 0.1156], ["C", "2i", 0.3496, 0.2147, 0.0282], ["C", "2i", 0.357, 0.7609, 0.6516], ["C", "2i", 0.3825, 0.645, 0.5463], ["C", "2i", 0.3933, 0.4744, 0.1854], ["C", "2i", 0.3775, 0.5839, 0.9154], ["C", "2i", 0.4403, 0.4785, 0.8307], ["C", "2i", 0.4814, 0.7362, 0.9853], ["O", "2i", 0.1851, 0.2797, 0.7694], ["O", "2i", 0.396, 0.225, 0.6951], ["N", "2i", 0.0891, 0.9697, 0.169], ["N", "2i", 0.1784, 0.8293, 0.8238], ["N", "2i", 0.2372, 0.0656, 0.9606], ["N", "2i", 0.2903, 0.9667, 0.8737], ["N", "2i", 0.3342, 0.3188, 0.7613], ["H", "2i", 0.0302, 0.1463, 0.3013], ["H", "2i", 0.05, 0.3305, 0.5462], ["H", "2i", 0.1527, 0.7892, 0.0485], ["H", "2i", 0.1597, 0.1262, 0.5116], ["H", "2i", 0.1592, 0.2854, 0.1262], ["H", "2i", 0.2892, 0.755, 0.2468], ["H", "2i", 0.2932, 0.9287, 0.4841], ["H", "2i", 0.2478, 0.5432, 0.9257], ["H", "2i", 0.2932, 0.3996, 0.4231], ["H", "2i", 0.3473, 0.5568, 0.2524], ["H", "2i", 0.4401, 0.8823, 0.6821], ["H", "2i", 0.436, 0.82, 0.0513], ["H", "2i", 0.4864, 0.6765, 0.4929], ["F", "2i", 0.0147, 0.4733, 0.2558]], "relaxed_in": "r²SCAN+rVV10", "starting_structure": "a measured one from the Crystallography Open Database"}, "ground_state": {"method": "r²SCAN+rVV10", "program": "dft", "energy_above_hull_meV_per_atom": 377, "band_gap_eV": 1.49, "magnetic_order": "none"}, "notes_on_the_results": {"notes": ["Spin–orbit coupling doesn't change the gap in r²SCAN on this structure, and so is taken not to change HSE06's.", "The remaining notes are on the crystal's structure and ground state.", "The crystal's relaxation moved far from the starting structure.", "Its volume ends 7% smaller than in the measured structure from which it began. The calculation leaves out thermal and zero-point expansion."]}, "run_times": {"this_property": ["HSE06 single point with band energies (77 atoms, 12 k-points, bands at 6 k-points): 78 s on 32 vCPUs (Intel Xeon).", "r²SCAN single point, 2 runs (77 atoms): 16 s (18 k-points) and 21 s (60 k-points) on 16 vCPUs (Intel Xeon).", "r²SCAN single point with band energies, 2 runs (77 atoms, 18 k-points): 15 s (bands at 8 k-points) and 33 s (bands at 68 k-points) on 16 vCPUs (Intel Xeon).", "r²SCAN+SOC single point with band energies (77 atoms, 18 k-points, with a search for the band edges over many further k-points): 62 s on 16 vCPUs (Intel Xeon).", "Together these used 81 vCPU-minutes.", "Of these, the runs added for a study of the band edges with spin–orbit coupling (methods run: r²SCAN, r²SCAN+SOC) used 39 vCPU-minutes.", "A calculation may also rest on runs that weren't added for it."]}}